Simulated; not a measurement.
{"formula": "Ba(IO3)2·H2O", "space_group": "C2/c", "property": "the elastic constants, and the bulk, shear and Young's moduli", "method": {"name": "small strains, starting from the crystal as relaxed in PBEsol", "program": "our DFT code", "run_in": "PBEsol", "as_run": ["Our DFT code strained the relaxed crystal, in PBEsol."], "in_general": "The cell is strained slightly along each independent direction, its atoms are relaxed, and the elastic constants are read from the stresses, in the ground state's own method and magnetic order. The moduli are Hill's means for a dense polycrystal at 0 K. They say how a perfect crystal gives at first, and nothing of when it yields or breaks. Our DFT code, VASP or ABINIT gives the forces and stresses, and our own scripts fit the constants to them. Outside our DFT code they also relax the atoms, and they correct VASP's stress for its cutoff."}, "notes": ["Our DFT code strained the relaxed crystal, in PBEsol."], "caution": "Some of these results are doubtful; see the notes after them.", "structure": {"cell": {"a": 13.14, "b": 7.952, "c": 8.928, "beta": 131.48}, "sites": [["Ba", "4e", 0, 0.1377, 0.25], ["H", "8f", 0.0327, 0.2645, 0.8659], ["I", "8f", 0.1826, 0.4639, 0.6913], ["O", "4e", 0, 0.8059, 0.25], ["O", "8f", 0.0791, 0.3428, 0.083], ["O", "8f", 0.1493, 0.0558, 0.6371], ["O", "8f", 0.1827, 0.4084, 0.4932]], "relaxed_in": "PBEsol", "starting_structure": "a measured one from the Crystallography Open Database"}, "values": {"bulk_modulus_in_GPa": null, "shear_modulus_in_GPa": null, "Young's_modulus_in_GPa": null}, "notes_on_the_results": {"notes": ["Stiffness: a strain of about 1% moves atoms by up to 0.34 Å, too far for the stresses to be taken as linear in it, so there are no reliable elastic constants. The crystal is very soft along that motion, or unstable. Atoms of the site O1 move furthest, one of them roughly along [101], under the strain ε₂ = −1%, ε₄ = +1.5% (x along a and y in the plane of a and b).", "A linear fit to the stresses all the same gives, in GPa, C₁₁ = 50.6, C₁₂ = 17.3, C₁₃ = 19.8, C₂₂ = 42.9, C₂₃ = 28.4, C₃₃ = 93.6, C₄₄ = 4.1, C₅₅ = 11.4, C₆₆ = −11.3, C₁₅ = 1.0, C₂₅ = −5.1, C₃₅ = 2.8, C₄₆ = 13.5 (atoms relaxed under strains of about 1%, x along a and y in the plane of a and b). By those the crystal would be mechanically unstable. These numbers may be far off, and don't count as results."]}, "run_times": {"this_calculation": ["Our DFT code, PBEsol relaxation in a fixed cell for the elastic constants, 8 runs (24 atoms, 60 k-points): from 10 s (7 steps) to 46 s (11 steps) on 16 vCPUs, summing to 3.7 min."]}}